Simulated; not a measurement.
{"formula": "ZnCr2O4", "space_group": "Fd-3m", "property": "the electronic and static permittivities, Born charges and optical vibrations at Γ", "method": {"name": "the dielectric response, starting from the crystal as relaxed in r²SCAN+rVV10", "program": "our DFT code", "run_in": "r²SCAN+rVV10, with HSE06's ε∞", "as_run": ["Our DFT code calculated the vibrations at Γ and the Born charges in r²SCAN+rVV10, from the forces and the Berry phases with atoms moved, for the relaxed crystal, in its magnetic order and averaged over that order's domains. Perturbation theory here doesn't take that functional with spin, so the electronic permittivity is HSE06's, on the same structure. In our tests HSE06's electronic permittivity was 5% below the measured one in MnO, and 7 to 25% below PBEsol+U's in four oxides."], "by_quantity": ["birefringence: HSE06, on the structure from r²SCAN+rVV10, of the electrons alone, at long wavelengths; in size", "electronic permittivity: HSE06, on the structure from r²SCAN+rVV10", "refractive index: HSE06, on the structure from r²SCAN+rVV10, of the electrons alone, at long wavelengths"], "in_general": "Perturbation theory gives the electronic permittivity and, except in most magnets, the Born charges. Where it can't take the ground state's functional, another stands in. Harmonic vibrations give the ions' part. Against measurements, r²SCAN's electronic permittivity was typically 5% off (HSE06's 2%), at worst 31% high or 66% low, and the top frequency 3%. Across 120 crystals, r²SCAN's static permittivity was typically 4% off below 20, and 21% above. Our DFT code gives the electrons' response and force constants. A repeat uses VASP. Our own scripts take slopes where runs give only forces or Berry phases, impose symmetry and sum rules, find the modes, and apply Gonze and Lee's formulas."}, "notes": ["Our DFT code calculated the vibrations at Γ and the Born charges in r²SCAN+rVV10, from the forces and the Berry phases with atoms moved, for the relaxed crystal, in its magnetic order and averaged over that order's domains. Perturbation theory here doesn't take that functional with spin, so the electronic permittivity is HSE06's, on the same structure. In our tests HSE06's electronic permittivity was 5% below the measured one in MnO, and 7 to 25% below PBEsol+U's in four oxides."], "values": {"electronic_permittivity": "4.36 (in HSE06, on the structure from r²SCAN+rVV10)", "static_permittivity": 9.2, "refractive_index": "2.089 (in HSE06, on the structure from r²SCAN+rVV10)", "birefringence": "0 (in HSE06, on the structure from r²SCAN+rVV10)", "lowest_optical_vibration_at_Γ_in_cm⁻¹": "182 (in r²SCAN+rVV10)", "highest_vibration_at_Γ_without_the_longitudinal_shift_in_cm⁻¹": "694 (in r²SCAN+rVV10)", "highest_vibration_at_Γ_with_the_longitudinal_shift_in_cm⁻¹": 723}, "structure": {"origin_choice": 2, "cell": {"a": 8.294}, "sites": [["Zn", "8a", 0.125, 0.125, 0.125], ["Cr", "16d", 0.5, 0.5, 0.5], ["O", "32e", 0.261, 0.261, 0.261]], "relaxed_in": "r²SCAN+rVV10", "starting_structure": "a measured one from the Crystallography Open Database"}, "notes_on_the_results": {"notes": ["Electronic permittivity ε∞, with the ions held: 4.36. Well below the gap and above the vibrations, the mean gives a refractive index of 2.089.", "Born charges in e, as means over directions: Zn +2.30, Cr +2.98 (principal values +2.37, +2.37 and +4.20), O −2.06.", "Static permittivity, with the ions free and the cell held: 9.16. Of the 4.80 that the ions add to the mean, 3.19 comes from the vibration at 492 cm⁻¹ (kinetic energy 66% O and 34% Cr), 0.72 from that at 182 cm⁻¹ (55% Zn, 30% Cr and 15% O) and 0.54 from that at 617 cm⁻¹ (78% O and 21% Cr). The polar vibrations' mean frequency, weighted by what each adds and taken over inverse squares, is 350 cm⁻¹.", "Optical vibrations at Γ, without the longitudinal shift, in cm⁻¹: 182* (×3), 184 (×3), 206 (×3), 306 (×2), 362* (×3), 437 (×3), 446, 457 (×2), 466 (×3), 492* (×3), 492 (×2), 515 (×3), 609 (×3), 617* (×3), 664, 694. Those marked * are infrared-active. The lowest one's kinetic energy is 55% Zn, 30% Cr and 15% O, and the highest one's 100% O. With the field that a long polar wave brings, the highest frequency in any direction is 723 cm⁻¹, and that vibration's kinetic energy is 72% O and 26% Cr.", "For comparison, the crystal was relaxed again and calculated wholly in PBEsol, with a U of 2.8 eV on Cr, without dispersion forces. Its volume there is 0.7% larger. That gives a mean electronic permittivity of 5.23 and a static one of 9.85, with the lowest vibration at 178 cm⁻¹."]}, "run_times": {"this_calculation": ["Our DFT code, r²SCAN+rVV10 finite-difference Γ-point phonons with their ground state (28 atoms, 64 k-points, spin-polarised): 28 min on 16 vCPUs (Intel Xeon).", "Our DFT code, r²SCAN+rVV10 single point with Berry-phase polarisation, 12 runs (28 atoms, 100 k-points, spin-polarised): 44 s to 3.2 min each on 16 vCPUs, summing to 26 min.", "Our DFT code, HSE06 single point (28 atoms, 3×3×3 k-mesh, spin-polarised): 1.9 min on 16 vCPUs (AMD EPYC).", "Our DFT code, HSE06 DFPT permittivity and Born charges with their ground state (28 atoms, 3×3×3 k-mesh, spin-polarised): 17 min on 32 vCPUs (Intel Xeon).", "Our DFT code, PBEsol+U single point, 2 runs (28 atoms, spin-polarised): 76 s (36 k-points) and 81 s (150 k-points) on 4 vCPUs (Intel Xeon).", "Our DFT code, PBEsol+U relaxation (28 atoms, 36 k-points, spin-polarised, 4 steps): 55 s on 16 vCPUs (Intel Xeon).", "Our DFT code, PBEsol+U single point with band energies, 3 runs (28 atoms, 150 k-points, spin-polarised): from 36 s (bands at 34 k-points) to 2.0 min (bands at 65 k-points) on 16 vCPUs, summing to 3.8 min.", "Our DFT code, PBEsol+U DFPT Γ-point phonons, permittivity and Born charges with their ground state (28 atoms, 64 k-points, spin-polarised): 37 min on 16 vCPUs (Intel Xeon).", "Together these used 35 vCPU-hours."]}}